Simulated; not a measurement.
{"formula": "Sr2FePtO6", "space_group": "P2_1/c", "property": "plasma frequency and Fermi velocity", "method": {"name": "r²SCAN+U (U = 2.5 eV on Fe)", "program": "The DFT code and BoltzTraP2 26.3.1", "known_error": "In our tests on 28 metals, its plasma frequencies missed the measured ones by 13% in the median and were mostly too high, most of all in the magnets Fe and FeSn, at 1.7 and 2.6 times the measured."}, "notes": ["BoltzTraP2 interpolated the bands from 1692 irreducible k-points. The sums over the Fermi surface are at 300 K, without spin–orbit coupling. The plasma frequency is Drude's, unscreened. All electrons are taken to have one mean free path λ, which isn't calculated. Correlations that make electrons heavier are left out.", "These figures depend on the U, and this method can leave a real Mott insulator metallic.", "These are the figures of the magnetic order that is given, and can change much with that order.", "The remaining notes are on the crystal's structure and ground state.", "The magnetic orders were compared without spin–orbit coupling, which is strong on Pt, and can change which is lowest.", "r²SCAN+U can choose the wrong magnetic order, or give one to a crystal that really has none."], "caution": "The crystal's structure or ground state is in some doubt; see the notes after the results.", "structure": {"cell": {"a": 5.592, "b": 5.553, "c": 9.651, "beta": 125.39}, "sites": [["Sr", "4e", 0.252, 0.0144, 0.7499], ["Fe", "2a", 0, 0, 0], ["Pt", "2d", 0.5, 0, 0.5], ["O", "4e", 0.2024, 0.0031, 0.2509], ["O", "4e", 0.2555, 0.7282, 0.0252], ["O", "4e", 0.2972, 0.2299, 0.025]], "relaxed_in": "r²SCAN+U (U = 2.5 eV on Fe)", "starting_structure": "a calculated one from the Alexandria database"}, "values": {"plasma_frequency_eV": 1.86, "rms_fermi_velocity_1e5_m_per_s": 2.27, "resistivity_times_mean_free_path_1e-16_ohm_m2": 33.8, "lowest_plasma_frequency_eV": 1.78, "highest_plasma_frequency_eV": 1.91, "resistivity_times_mean_free_path_along_best_axis_1e-16_ohm_m2": 31.9, "resistivity_times_mean_free_path_along_worst_axis_1e-16_ohm_m2": 36.4, "spin_polarisation_of_current_percent": -100}, "ground_state": {"method": "r²SCAN+U", "program": "dft", "energy_above_hull_meV_per_atom": 0, "magnetic_order": "ferromagnetic", "kind_of_order_is_decided_in_this_method": false}, "notes_on_the_results": {"notes": ["The plasma frequency is 1.91 eV along a, 1.90 along b and 1.78 normal to the ab plane, with a root mean square of 1.86.", "The resistivity times λ is 31.9 × 10⁻¹⁶ Ω m² at 3° from a, 33.3 along b and 36.4 at 3° from the normal to the ab plane, with a harmonic mean of 33.8.", "The mean plasma frequency is 0.03 eV for the majority spin and 1.86 eV for the minority spin, which add in squares. In these sums the two spins have 0.00 and 0.32 states per eV and atom. With one relaxation time, the current's spin polarisation is 100%, in favour of the minority spin.", "The remaining notes are on the crystal's structure and ground state.", "The magnetic order is undecided, since the lowest states are too close to rank with confidence.", "The crystal comes out as a metal with its U, which suits insulators: a U favours moments, and an order of charges or orbitals that would open a gap can be missed.", "Spin–orbit coupling takes the ground state's density of states at the Fermi level from 0.32 to 0.40 per eV per atom."]}, "run_times": {"this_property": ["r²SCAN+U single point with band energies, 11 runs (20 atoms, 400 k-points, spin-polarised): from 52 s (bands at 88 k-points) to 2.2 min (bands at 320 k-points) on 16 vCPUs (AMD EPYC), summing to 14 min.", "BoltzTraP2, band interpolation and Boltzmann transport, 4 runs (20 atoms, 10 bands): from 3 s (88 irreducible k-points) to 14 s (1,692 irreducible k-points) on 4 vCPUs (AMD EPYC), summing to 25 s.", "Together these used 3.8 vCPU-hours."]}}